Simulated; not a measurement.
{"formula": "C3H5N9O4", "space_group": "P2_1/m", "property": "electric field gradients and quadrupole couplings", "method": {"name": "r²SCAN+rVV10", "program": "dft", "known_error": "In our tests on 74 crystals, 83 quadrupole couplings of various elements lay typically 10% from the measured ones, and within 25% four times in five, though small ones can be far off."}, "notes": ["The gradients are for atoms at rest. Vzz is the tensor's principal value of largest size. A coupling is the size of eQVzz/h, for the isotope's tabulated quadrupole moment Q (Stone, IAEA, INDC(NDS)-0833, 2021). A site's number counts its element's sites in the structure's order.", "Our tests had no ²H, and no ¹⁴N in a molecule. Where water or a CH₃, NH₃ or NH₄ group turns, a measured coupling is an average, and can be far smaller."], "caution": "Some of these results are doubtful; see the notes after them.", "values": {"sites": {"C1": {"Vzz_1e21_V_per_m2": 1.49, "asymmetry": 0.77}, "C2": {"Vzz_1e21_V_per_m2": 0.78, "asymmetry": 0.94}, "C3": {"Vzz_1e21_V_per_m2": -2.27, "asymmetry": 0.38}, "H1": {"Vzz_1e21_V_per_m2": 2.29, "asymmetry": 0.18, "isotope": "2H", "quadrupole_coupling_size_MHz": 0.158, "highest_NQR_line_MHz": 0.126}, "H2": {"Vzz_1e21_V_per_m2": 3.2, "asymmetry": 0.18, "isotope": "2H", "quadrupole_coupling_size_MHz": 0.221, "highest_NQR_line_MHz": 0.176}, "H3": {"Vzz_1e21_V_per_m2": 3.32, "asymmetry": 0.15, "isotope": "2H", "quadrupole_coupling_size_MHz": 0.23, "highest_NQR_line_MHz": 0.181}, "H4": {"Vzz_1e21_V_per_m2": 4.07, "asymmetry": 0.1, "isotope": "2H", "quadrupole_coupling_size_MHz": 0.281, "highest_NQR_line_MHz": 0.218}, "H5": {"Vzz_1e21_V_per_m2": 3.48, "asymmetry": 0.12, "isotope": "2H", "quadrupole_coupling_size_MHz": 0.24, "highest_NQR_line_MHz": 0.188}, "O1": {"Vzz_1e21_V_per_m2": 21.4, "asymmetry": 0.93, "isotope": "17O", "quadrupole_coupling_size_MHz": 13.2, "highest_NQR_line_MHz": 3.53}, "O2": {"Vzz_1e21_V_per_m2": 20.4, "asymmetry": 1.0, "isotope": "17O", "quadrupole_coupling_size_MHz": 12.6, "highest_NQR_line_MHz": 3.35}, "O3": {"Vzz_1e21_V_per_m2": -14.5, "asymmetry": 0.75, "isotope": "17O", "quadrupole_coupling_size_MHz": 8.99, "highest_NQR_line_MHz": 2.48}, "O4": {"Vzz_1e21_V_per_m2": -21.2, "asymmetry": 0.98, "isotope": "17O", "quadrupole_coupling_size_MHz": 13.1, "highest_NQR_line_MHz": 3.49}, "N1": {"Vzz_1e21_V_per_m2": -6.92, "asymmetry": 0.58, "Vzz_axis": "along b", "isotope": "14N", "quadrupole_coupling_size_MHz": 3.42, "highest_NQR_line_MHz": 3.06}, "N2": {"Vzz_1e21_V_per_m2": -9.11, "asymmetry": 0.64, "Vzz_axis": "at 68° to its shortest bond (to N)", "isotope": "14N", "quadrupole_coupling_size_MHz": 4.5, "highest_NQR_line_MHz": 4.09}, "N3": {"Vzz_1e21_V_per_m2": 9.75, "asymmetry": 0.11, "Vzz_axis": "at 23° to its shortest bond (to N)", "isotope": "14N", "quadrupole_coupling_size_MHz": 4.82, "highest_NQR_line_MHz": 3.75}, "N4": {"Vzz_1e21_V_per_m2": -1.01, "asymmetry": 0.66, "Vzz_axis": "along b", "isotope": "14N", "quadrupole_coupling_size_MHz": 0.497, "highest_NQR_line_MHz": 0.455}, "N5": {"Vzz_1e21_V_per_m2": 8.0, "asymmetry": 0.83, "Vzz_axis": "at 54° to its shortest bond (to C)", "isotope": "14N", "quadrupole_coupling_size_MHz": 3.96, "highest_NQR_line_MHz": 3.79}, "N6": {"Vzz_1e21_V_per_m2": 6.78, "asymmetry": 0.72, "Vzz_axis": "at 83° to the line to its nearest atom, an H", "isotope": "14N", "quadrupole_coupling_size_MHz": 3.35, "highest_NQR_line_MHz": 3.11}, "N7": {"Vzz_1e21_V_per_m2": -7.04, "asymmetry": 0.49, "Vzz_axis": "along b", "isotope": "14N", "quadrupole_coupling_size_MHz": 3.48, "highest_NQR_line_MHz": 3.04}, "N8": {"Vzz_1e21_V_per_m2": 9.72, "asymmetry": 0.49, "Vzz_axis": "at 48° to its shortest bond (to C)", "isotope": "14N", "quadrupole_coupling_size_MHz": 4.8, "highest_NQR_line_MHz": 4.2}, "N9": {"Vzz_1e21_V_per_m2": -2.21, "asymmetry": 0.9, "Vzz_axis": "along b", "isotope": "14N", "quadrupole_coupling_size_MHz": 1.09, "highest_NQR_line_MHz": 1.06}}}, "structure": {"cell": {"a": 7.206, "b": 5.819, "c": 9.674, "beta": 108.26}, "sites": [["C", "2e", 0.1518, 0.25, 0.2389], ["C", "2e", 0.1755, 0.25, 0.4708], ["C", "2e", 0.7651, 0.25, 0.1557], ["H", "2e", 0.4906, 0.25, 0.5282], ["H", "2e", 0.4889, 0.25, 0.1592], ["H", "2e", 0.5181, 0.25, -0.0171], ["H", "2e", 0.7739, 0.25, 0.7215], ["H", "2e", 0.8508, 0.25, 0.5884], ["O", "2e", 0.1636, 0.25, 0.8187], ["O", "2e", 0.412, 0.25, 0.7361], ["O", "2e", 0.7315, 0.25, 0.6163], ["O", "2e", 0.7808, 0.25, 0.922], ["N", "2e", 0.0463, 0.25, 0.3338], ["N", "2e", 0.0665, 0.25, 0.0937], ["N", "2e", 0.1045, 0.25, 0.5829], ["N", "2e", 0.2335, 0.25, 0.716], ["N", "2e", 0.3406, 0.25, 0.3082], ["N", "2e", 0.3522, 0.25, 0.4505], ["N", "2e", 0.5746, 0.25, 0.0932], ["N", "2e", 0.8492, 0.25, 0.2964], ["N", "2e", 0.8783, 0.25, 0.0523]], "relaxed_in": "r²SCAN+rVV10", "starting_structure": "a measured one from the Crystallography Open Database"}, "ground_state": {"method": "r²SCAN+rVV10", "program": "dft", "energy_above_hull_meV_per_atom": 487, "magnetic_order": "none"}, "notes_on_the_results": {"notes": ["By Löwdin's projections, N2's p orbital along the axis of Vzz holds 1.55 electrons, and the two across it 1.09 each on average; N3's p orbital along the axis of Vzz holds 0.99 electrons, and the two across it 1.45 each on average; N8's p orbital along the axis of Vzz holds 0.97 electrons, and the two across it 1.43 each on average. These counts move charge from anions to cations, so they compare only between sites with like neighbours, and to about 0.03 electron. In our tests such counts followed large changes of a gradient, but not always those of about 10%.", "Where the asymmetry is near 1, Vzz's sign and axis say little.", "The remaining notes are on the crystal's structure and ground state.", "Its volume ends 7% smaller than in the measured structure from which it began. The calculation leaves out thermal and zero-point expansion.", "In our tests on crystals of molecules, so narrow a gap in r²SCAN+rVV10 was typically 25 to 40% narrower than HSE06's, which may itself be too narrow."]}, "run_times": {"this_property": ["r²SCAN+rVV10 single point with electric field gradients (42 atoms, 96 k-points): 14 s on 16 vCPUs (AMD EPYC).", "r²SCAN+rVV10 single point (42 atoms, 96 k-points): 14 s on 16 vCPUs (AMD EPYC).", "Together these used 7.5 vCPU-minutes."]}}